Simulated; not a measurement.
{"formula": "Mg2MnPd9", "space_group": "P4/mmm", "property": "magnetic moments under pressure", "method": {"name": "r²SCAN, from cells of slightly less and more volume with the shape and atoms relaxed, at 0 K", "program": "dft", "known_error": "In our tests of r²SCAN on three strongly magnetic metals, the net moment's fall with pressure was within 12% of the measured one in two of them, but three times too small in YFe₂, and in 29 crystals whose d ln m/d ln V was 1 or more, another meta-GGA found no magnetic order in half, and typically differed by a factor of two in the rest."}, "notes": ["The remaining notes are on the crystal's structure and ground state.", "r²SCAN can give a metal moments that are too large, or that the real one lacks, and can choose the wrong order."], "structure": {"cell": {"a": 3.919, "c": 11.772}, "sites": [["Mg", "2g", 0, 0, 0.3328], ["Mn", "1a", 0, 0, 0], ["Pd", "1c", 0.5, 0.5, 0], ["Pd", "2e", 0, 0.5, 0.5], ["Pd", "2h", 0.5, 0.5, 0.3319], ["Pd", "4i", 0, 0.5, 0.1641]], "relaxed_in": "r²SCAN", "starting_structure": "a calculated one from the Alexandria database"}, "values": {"log_moment_slope_with_log_volume": 0.44, "hydrostatic_bulk_modulus_GPa": 148}, "ground_state": {"method": "r²SCAN", "program": "dft", "energy_above_hull_meV_per_atom": 7, "magnetic_order": "antiferromagnetic"}, "notes_on_the_results": {"notes": ["With 2% less and more volume (steps of 0.02 in ln V), and the shape and atoms relaxed, in the same magnetic order, the pressure changes by +3.11 and −2.81 GPa, which is a bulk modulus of 148 GPa. Each 1% of volume changes a by 0.34% and c by 0.33%.", "The integral of the spin density's size, which is 0.46 μB per atom, changes by −0.86% when squeezed and by +0.88% when stretched, so d ln m/d ln V is 0.44."]}, "run_times": {"this_property": ["r²SCAN relaxation in a fixed cell, 5 runs (24 atoms, 324 k-points, spin-polarised): from 31 s (1 step) to 2.5 min (3 steps) on 16 vCPUs, summing to 5.7 min."]}}